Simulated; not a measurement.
{"formula": "Ca2Pd2Ga", "space_group": "C2/c", "property": "electric field gradients and quadrupole couplings", "method": {"name": "r²SCAN", "program": "dft", "known_error": "In our tests on 74 crystals, 83 quadrupole couplings of various elements lay typically 10% from the measured ones, and within 25% four times in five, though small ones can be far off."}, "notes": ["The gradients are for atoms at rest. Vzz is the tensor's principal value of largest size. A coupling is the size of eQVzz/h, for the isotope's tabulated quadrupole moment Q (Stone, IAEA, INDC(NDS)-0833, 2021)."], "caution": "Some of these results are doubtful; see the notes after them.", "structure": {"cell": {"a": 9.876, "b": 5.683, "c": 7.803, "beta": 103.09}, "sites": [["Ca", "8f", 0.1499, 0.136, 0.1497], ["Pd", "8f", 0.1278, 0.3679, 0.5026], ["Ga", "4e", 0, 0.6336, 0.25]], "relaxed_in": "r²SCAN", "starting_structure": "a calculated one from the Materials Project"}, "values": {"sites": {"Ca": {"Vzz_1e21_V_per_m2": 2.5, "asymmetry": 0.88, "isotope": "43Ca", "quadrupole_coupling_size_MHz": 2.46, "highest_NQR_line_MHz": 0.484}, "Pd": {"Vzz_1e21_V_per_m2": null}, "Ga": {"Vzz_1e21_V_per_m2": -4.09, "asymmetry": 0.27, "Vzz_axis": "towards a neighbouring Pd", "isotope": "69Ga", "quadrupole_coupling_size_MHz": 16.9, "highest_NQR_line_MHz": 8.56}}}, "ground_state": {"method": "r²SCAN", "program": "dft", "energy_above_hull_meV_per_atom": 0, "magnetic_order": "none"}, "notes_on_the_results": {"notes": ["In 10²¹ V/m², Vzz comes out as +11.8 (asymmetry 0.95) at Pd. That isn't given as a value, since it's what is left of large parts that cancel, on which our codes have disagreed.", "By Löwdin's projections, Ga's p orbital along the axis of Vzz holds 0.83 electrons, and the two across it 0.86 each on average. These counts move charge from anions to cations, so they compare only between sites with like neighbours, and to about 0.03 electron. So small an imbalance says little about the gradient.", "At Ca, a coarser mesh of k-points may change the gradient by up to a quarter, or by 0.04 × 10²¹ V/m² where it is small.", "Where the asymmetry is near 1, Vzz's sign and axis say little."]}, "run_times": {"this_property": ["r²SCAN single point with electric field gradients, 2 runs (10 atoms): 12 s (968 k-points) and 30 s (1,920 k-points) on 16 vCPUs (AMD EPYC).", "r²SCAN single point (10 atoms, 400 k-points): 9 s on 16 vCPUs (AMD EPYC).", "Together these used 14 vCPU-minutes."]}}